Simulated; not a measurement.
{"formula": "In3SeCl7", "space_group": "P3m1", "property": "band gap", "method": {"name": "HSE06, without phonons or spin–orbit coupling, but for the values that name the coupling", "program": "dft", "known_error": "In our tests on 31 oxides and halides of Zn, Cd, Ga, In, Ge, Sn or Sb, HSE06's gap was nearly always narrower than the measured one, by 0.55 eV on average."}, "values": {"band_gap_eV": 3.7, "gap_type": "indirect", "valence_top_at": "K", "conduction_bottom_at": "Γ", "least_direct_gap_eV": 3.75, "least_direct_gap_at": "Γ", "band_gap_with_spin_orbit_eV": 3.68}, "structure": {"cell": {"a": 7.476, "c": 6.008}, "sites": [["In", "3d", 0.1597, 0.8403, 0], ["Se", "1a", 0, 0, 0.265], ["Cl", "1b", "1/3", "2/3", 0.7534], ["Cl", "3d", 0.494, 0.506, 0.2192], ["Cl", "3d", 0.8373, 0.1627, 0.7496]], "relaxed_in": "r²SCAN+rVV10", "starting_structure": "a calculated one from the Alexandria database"}, "ground_state": {"method": "r²SCAN+rVV10", "program": "dft", "energy_above_hull_meV_per_atom": 23, "band_gap_eV": 3.08, "magnetic_order": "none"}, "notes_on_the_results": {"notes": ["The gap with spin–orbit coupling is HSE06's, less the 0.02 eV that the coupling takes from the gap in r²SCAN on this structure."]}, "run_times": {"this_property": ["HSE06 single point with band energies (11 atoms, 3×3×3 k-mesh, bands at 7 k-points): 28 s on 16 vCPUs (AMD EPYC).", "r²SCAN single point, 2 runs (11 atoms): 9 s (36 k-points) and 15 s (150 k-points) on 4 vCPUs (AMD EPYC).", "r²SCAN single point with band energies, 2 runs (11 atoms, 36 k-points): 12 s (bands at 13 k-points) and 19 s (bands at 55 k-points) on 4 vCPUs (AMD EPYC).", "r²SCAN+SOC single point with band energies (11 atoms, 36 k-points, with a search for the band edges over many further k-points): 25 s on 16 vCPUs (AMD EPYC).", "Together these used 18 vCPU-minutes.", "Of these, the runs added for a study of the band edges with spin–orbit coupling (methods run: r²SCAN, r²SCAN+SOC) used 10 vCPU-minutes.", "A calculation may also rest on runs that weren't added for it."]}}